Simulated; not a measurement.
{"formula": "SiBr4", "space_group": "P2_1/c", "property": "band gap", "method": {"name": "HSE06, without phonons or spin–orbit coupling, but for the values that name the coupling", "program": "dft", "known_error": "In our tests on crystals of molecules or rare-gas atoms, HSE06's gap was 2 to 4.6 eV narrower than our G₀W₀'s and 3.8 narrower than one measured band gap, though 0.3 above one edge of absorption."}, "notes": ["Coordinates of k are in the reciprocal axes of the conventional cell."], "structure": {"cell": {"a": 9.997, "b": 6.639, "c": 10.096, "beta": 102.11}, "sites": [["Si", "4e", 0.2515, 0.0746, 0.1382], ["Br", "4e", 0.0788, 0.5801, 0.6973], ["Br", "4e", 0.1929, 0.1126, 0.5828], ["Br", "4e", 0.3044, 0.5813, 0.4645], ["Br", "4e", 0.4287, 0.0711, 0.3087]], "relaxed_in": "r²SCAN+rVV10", "starting_structure": "a measured one from the Crystallography Open Database"}, "values": {"band_gap_eV": 5.35, "gap_type": "indirect", "valence_top_at": "zone-boundary point k = (0.5, 0, 0)", "conduction_bottom_at": "Γ", "least_direct_gap_eV": 5.44, "least_direct_gap_at": "Γ", "band_gap_with_spin_orbit_eV": 5.31}, "ground_state": {"method": "r²SCAN+rVV10", "program": "dft", "energy_above_hull_meV_per_atom": 0, "band_gap_eV": 4.6, "magnetic_order": "none"}, "notes_on_the_results": {"notes": ["The gap with spin–orbit coupling is HSE06's, less the 0.04 eV that the coupling takes from the gap in r²SCAN on this structure."]}, "run_times": {"this_property": ["HSE06 single point with band energies (20 atoms, 12 k-points, bands at 8 k-points): 19 s on 32 vCPUs (AMD EPYC).", "r²SCAN single point (20 atoms, 18 k-points): 11 s on 4 vCPUs (AMD EPYC).", "r²SCAN single point (20 atoms, 54 k-points): 7 s on 16 vCPUs (AMD EPYC).", "r²SCAN single point with band energies, 2 runs (20 atoms, 18 k-points): 8 s (bands at 25 k-points) and 13 s (bands at 54 k-points) on 16 vCPUs (AMD EPYC).", "r²SCAN+SOC single point with band energies (20 atoms, 18 k-points, with a search for the band edges over many further k-points): 18 s on 16 vCPUs (AMD EPYC).", "Together these used 23 vCPU-minutes.", "Of these, the runs added for a study of the band edges with spin–orbit coupling (methods run: r²SCAN, r²SCAN+SOC) used 13 vCPU-minutes.", "A calculation may also rest on runs that weren't added for it."]}}